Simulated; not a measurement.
{"formula": "LaCuOSe", "space_group": "P4/nmm", "property": "relaxed structure and ground state", "method": {"name": "r²SCAN", "program": "VASP 6.6.1", "in_general": "The crystal is relaxed with density functional theory in VASP, a plane-wave PAW code, using r²SCAN, a meta-GGA functional, with spin. DFT starts from a learned potential's guess (PET-MAD or PET-OMat) where that lies near the starting structure, and from the starting structure too where the guess goes far. A few collinear magnetic orders are tried wherever a moment survives, and the relaxation keeps the starting symmetry unless such an order lowers it. All this is at 0 K, for perfectly ordered crystals, without zero-point energy, spin–orbit coupling, a Hubbard U or long-range dispersion forces. VASP gives the energies, forces and stresses, and our own optimiser moves the atoms and the cell, with the stress corrected for the finite cutoff."}, "values": {"volume_Å3_per_atom": 18.12, "density_g_per_cm3": 6.82, "formation_energy_eV_per_atom": -2.232, "cohesive_energy_eV_per_atom": 5.52, "band_gap_eV": 1.84, "least_direct_gap_eV": 1.84, "magnetic_order": "none"}, "structure": {"origin_choice": 2, "cell": {"a": 4.056, "c": 8.811}, "sites": [["La", "2c", 0.25, 0.25, 0.3597], ["Cu", "2a", 0.75, 0.25, 0], ["O", "2b", 0.75, 0.25, 0.5], ["Se", "2c", 0.25, 0.25, 0.8332]], "relaxed_in": "r²SCAN", "starting_structure": "a measured one from the Crystallography Open Database", "before_relaxation": {"space_group": "P4/nmm", "origin_choice": 2, "cell": {"a": 4.067, "c": 8.798}, "sites": [["La", "2c", 0.25, 0.25, 0.3602], ["Cu", "2a", 0.75, 0.25, 0], ["O", "2b", 0.75, 0.25, 0.5], ["Se", "2c", 0.25, 0.25, 0.8302]]}}, "measured": ["Measured at an unlisted temperature: a = 4.067 Å and c = 8.798 Å (Ueda and Hosono, Thin Solid Films 411, 115, 2002; COD 1532344). The relaxed volume is 0.4% smaller. In the measured cell, the relaxed fractional coordinates put every atom within 0.03 Å of its measured place."], "notes_on_the_results": {"notes": ["Relaxed LaCuOSe: space group P4/nmm, 8 atoms in the primitive cell, 18.12 Å³ per atom, 6.82 g/cm³", "Neighbours: La has 4 O at 2.37 Å and 4 Se at 3.33 Å. Cu has 4 Se at 2.50 Å and 4 Cu at 2.87 Å [CuSe₄ tetrahedron]. O has 4 La at 2.37 Å. Se has 4 Cu at 2.50 Å and 4 La at 3.33 Å. The shortest La–Cu distance is 3.76 Å and La–La 3.79 Å.", "Formation energy: −2.232 eV per atom, from double hcp La (space group P6_3/mmc), fcc Cu (space group Fm-3m), O₂ molecules and trigonal Se (space group P3_121).", "Magnetism: no moments survive from a start with parallel spins.", "Band gap (r²SCAN): 1.84 eV, direct, at Γ."]}, "run_times": {"this_calculation": ["VASP, r²SCAN single point, 2 runs (8 atoms): 71 s (32 k-points, spin-polarised, light settings) and 2.5 min (128 k-points) on 4 vCPUs (AMD EPYC).", "The learned potential PET-OMat, finite-difference Hessian to precondition DFT's relaxation (8 atoms): 22 s on 4 vCPUs (AMD EPYC).", "VASP, r²SCAN relaxation (8 atoms, 32 k-points, 5 steps): 6.1 min on 4 vCPUs (AMD EPYC).", "VASP, r²SCAN single point with band energies (8 atoms, 64 k-points, bands at 66 k-points): 4.3 min on 4 vCPUs (AMD EPYC).", "Together these used 58 vCPU-minutes."]}}